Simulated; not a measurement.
{"formula": "TiRuPtGa", "space_group": "I-4m2", "property": "Mössbauer parameters", "of": {"nucleus": "99Ru"}, "method": {"name": "r²SCAN", "program": "dft", "known_error": "In our tests its isomer shifts missed 11 measured ones by 0.06 mm/s on average, of a range of 1.9."}, "notes": ["The parameters are for atoms at rest. Velocities are for the γ ray of 89.4 keV. The coupling is eQVzz, for the excited level's tabulated quadrupole moment Q of +231 mb (Stone, IAEA, INDC(NDS)-0833, 2021).", "The isomer shift is against Ru metal, from the density at the nucleus by a straight line that is fitted to the measured shifts of 11 sites. Four of those are complex ions, which we calculated in salts of our own choice. We haven't compared this nucleus's calculated couplings with measured ones.", "Spin–orbit coupling is left out, which can move the gradients at and beside Pt. In our tests it moved some heavy elements' by next to nothing, and Bi's in Bi₂Se₃ by over half."], "values": {"sites": {"Ru": {"isomer_shift_mm_per_s": -0.4, "quadrupole_coupling_mm_per_s": 0.31, "Vzz_1e21_V_per_m2": 4.05, "asymmetry": 0, "Vzz_axis": "along c"}}}, "structure": {"cell": {"a": 4.096, "c": 6.867}, "sites": [["Ti", "2a", 0, 0, 0], ["Ru", "2c", 0, 0.5, 0.25], ["Pt", "2d", 0, 0.5, 0.75], ["Ga", "2b", 0, 0, 0.5]], "relaxed_in": "r²SCAN", "starting_structure": "a calculated one from the Alexandria database"}, "ground_state": {"method": "r²SCAN", "program": "dft", "energy_above_hull_meV_per_atom": 0, "magnetic_order": "none"}, "notes_on_the_results": {"notes": ["By Löwdin's projections, Ru's d orbitals hold 7.52 electrons, and dxy + dx²−y² − (dxz + dyz)/2 − dz² is −0.09, with z along the axis of Vzz. These counts move charge from anions to cations, so they compare only between sites with like neighbours, and to about 0.03 electron. A positive imbalance makes Vzz more positive, but uneven p orbitals, which aren't counted, often outweigh it.", "The remaining notes are on the crystal's structure and ground state.", "The crystal's relaxation began in space group F-43m with 4 atoms in the primitive cell, and didn't keep that symmetry."]}, "run_times": {"this_property": ["r²SCAN single point with electric field gradients (16 atoms, 768 k-points): 25 s on 16 vCPUs (Intel Xeon).", "r²SCAN single point with electric field gradients (16 atoms, 360 k-points): 31 s on 4 vCPUs (AMD EPYC).", "r²SCAN single point (16 atoms, 1,024 k-points): 1.8 min on 16 vCPUs (Intel Xeon).", "Together these used 38 vCPU-minutes."]}}